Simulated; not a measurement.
{"formula": "Sr3Au8Sn3", "space_group": "Pnnm", "property": "Mössbauer parameters", "of": {"nucleus": "197Au"}, "method": {"name": "r²SCAN", "program": "dft", "known_error": "Those of linear gold(I) were 11 to 38% too small, and those of square-planar gold(III) up to 1.9 mm/s off, most of all where the measured one is near zero."}, "notes": ["Spin–orbit coupling is left out, which can move the gradients at and beside Au and Sn. In our tests it moved some heavy elements' by next to nothing, and Bi's in Bi₂Se₃ by over half.", "The line was fitted to shifts from −1.47 to +2.45 mm/s, so one outside that range may be further off."], "values": {"sites": {"Au1": {"isomer_shift_mm_per_s": null, "quadrupole_splitting_mm_per_s": 1.72, "Vzz_1e21_V_per_m2": 15.4, "asymmetry": 0.56, "Vzz_axis": "at 56° to its shortest bond (to Au)"}, "Au2": {"isomer_shift_mm_per_s": null, "quadrupole_splitting_mm_per_s": 3.26, "Vzz_1e21_V_per_m2": 29.3, "asymmetry": 0.54, "Vzz_axis": "at 86° to its shortest bond (to Sn)"}, "Au3": {"isomer_shift_mm_per_s": null, "quadrupole_splitting_mm_per_s": 1.74, "Vzz_1e21_V_per_m2": 16.4, "asymmetry": 0.06, "Vzz_axis": "at 61° to its shortest bond (to Sn)"}, "Au4": {"isomer_shift_mm_per_s": null, "quadrupole_splitting_mm_per_s": -2.68, "Vzz_1e21_V_per_m2": -23.3, "asymmetry": 0.72, "Vzz_axis": "at 17° to its shortest bond (to Sn)"}}}, "structure": {"cell": {"a": 9.699, "b": 14.358, "c": 4.69}, "sites": [["Sr", "2a", 0, 0, 0], ["Sr", "4g", 0.0054, 0.3038, 0], ["Au", "4g", 0.1961, 0.4972, 0], ["Au", "4g", 0.278, 0.1244, 0], ["Au", "4g", 0.2826, 0.8644, 0], ["Au", "4g", 0.3812, 0.3465, 0], ["Sn", "2d", 0, 0.5, 0.5], ["Sn", "4g", 0.3422, 0.6732, 0]], "relaxed_in": "r²SCAN", "starting_structure": "a measured one from the Crystallography Open Database"}, "ground_state": {"method": "r²SCAN", "program": "dft", "energy_above_hull_meV_per_atom": 0, "magnetic_order": "none"}, "notes_on_the_results": {"notes": ["The parameters are for atoms at rest. Velocities are for the γ ray of 77.3 keV. The splitting has the sign of eQVzz, for the ground level's tabulated quadrupole moment Q of +547 mb (Stone, IAEA, INDC(NDS)-0833, 2021). A site's number counts its element's sites in the structure's order.", "At Au1 the isomer shift comes out as +1.48 mm/s.", "At Au2 the isomer shift comes out as +3.45 mm/s.", "At Au3 the isomer shift comes out as +3.04 mm/s.", "At Au4 the isomer shift comes out as +3.44 mm/s.", "By Löwdin's projections in the DFT code, Au2's d orbitals hold 9.67 electrons, and dxy + dx²−y² − (dxz + dyz)/2 − dz² is −0.07, with z along the axis of Vzz; Au3's d orbitals hold 9.70 electrons, and dxy + dx²−y² − (dxz + dyz)/2 − dz² is −0.01, with z along the axis of Vzz; Au4's d orbitals hold 9.71 electrons, and dxy + dx²−y² − (dxz + dyz)/2 − dz² is +0.05, with z along the axis of Vzz. These counts move charge from anions to cations, so they compare only between sites with like neighbours, and to about 0.03 electron. A positive imbalance makes Vzz more positive, but uneven p orbitals, which aren't counted, often outweigh it.", "The isomer shift is against a source in Pt, from the density at the nucleus by a straight line that is fitted to the measured shifts of 12 sites. It misses those by nearly a fifth of their range, so the shift isn't given as a value."]}, "run_times": {"this_property": ["r²SCAN single point with electric field gradients (28 atoms, 162 k-points): 3.4 min on 4 vCPUs (Intel Xeon).", "r²SCAN single point with electric field gradients on a coarser k-mesh as a check (28 atoms, 72 k-points): 2.2 min on 4 vCPUs (Intel Xeon).", "r²SCAN single point (28 atoms, 144 k-points): 63 s on 16 vCPUs (AMD EPYC).", "Together these used 39 vCPU-minutes."]}}